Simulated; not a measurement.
{"material": "amorphous Ta₀.₈Si₀.₂O₂.₄ on Si", "family": "amorphous insulators on silicon, germanium and other cubic channels", "design": {"channel": "Si", "host": "Ta", "guest": "Si", "share": 0.2, "nitrogen": 0}, "what": "one periodic stack of amorphous Ta₀.₈Si₀.₂O₂.₄ and Si(001), with two interfaces", "formula": "Ta28O100Si95", "method": "A stack is periodic, with two abrupt interfaces on Si(001), and has no native oxide, interlayer, hydrogen or fixed charge. The insulator has just enough extra anions to take the electrons of the faces' cut bonds. The insulator was melted and quenched between the faces by the learned potential PET-MAD, with every mass set to 25 u, under restraints that keep the channel whole, its back bonds free of anions, the anions apart and the film unpolarised. Then r²SCAN relaxed it for up to about eight steps at one k-point, with the channel's inner planes held, and lined up the two sides by the potentials at their atoms. The insulator's edges are medians over 6 cells of the glass alone, which PET-MAD quenched and r²SCAN relaxed. They are from PBE0 with 1/ε∞ of exact exchange, in one snapshot of PET-MAD's zero-point and 300 K vibrations. The channel's edges are HSE06's at r²SCAN's lattice, with the valence edge raised as spin–orbit coupling raises r²SCAN's. The code is our DFT code, but for the channel's lattice and spin–orbit shift and the glass's ε∞, which are VASP's.", "check_against_measurements": {"summary": "This method failed its check, against internal photoemission from one group on 12 channels and photoemission from seven groups on silicon. Between channels, a change in the insulator's conduction edge over the channel's valence edge was 0.68 eV off (root mean square), where 0.5 was allowed and predicting no change gives 0.70. A change of insulator was 0.69 eV off for electrons, against 0.64, and 0.87 for holes, against 0.92. Without silica, both were about twice as far off as predicting no change. Against internal photoemission, the conduction edges of insulators other than silica lay 0.5 eV too low on silicon, on average, and 0.5 eV too high on germanium. Barriers for holes were 0.7 eV too high on average, and Al₂O₃'s and HfO₂'s on silicon 0.9 to 2.3 eV too high. Nine of the alloy channels weren't compared, SiGe among them. The channel's gap, which the barrier for electrons subtracts, is unchecked, as are the density, the permittivity and the bonds.", "properties": {}}, "caveats": ["The potential feels no long-range field, and it sets where the ions near the interface end up, and so the interface's dipole. Melting eight pairs again in r²SCAN moved their mean barriers by up to 0.7 eV, and the standard errors leave that out.", "A stack has a gap if r²SCAN gives it over 0.3 eV at its one k-point. The others are averaged in, and the mean is unsound if they are the majority.", "By our own rule, a cell is partly crystallised if its cations' strongest Bragg peak is over half a perfect crystal's. Glassy ones have 0.15 to 0.4 of it, and some lie between.", "The hybrid's gaps of these glasses can miss those of real films by about 2 eV either way. Silica's is 9.9 eV against a measured 8.9 (Afanas'ev and Stesmans, 2000)."], "against_photoemission": "This very pair wasn't compared. In the check's Ta₂O₅ on Si, the barrier for holes is 0.53 eV above one group's measured value. This design may miss by another amount.", "this_stack": {"electron_barrier_ev": 1.124, "hole_barrier_ev": 3.812, "r2scan_gap_at_one_k_point_ev": 1.059}, "mean_of_all_stacks": {"electron_barrier_ev": 0.762, "hole_barrier_ev": 4.175, "percent_with_a_gap": 100.0}, "partly_crystallised": false, "strongest_bragg_peak_of_the_cations": 0.186, "mean_atom_of_the_channel_faces": {"bonds_to_insulator_anions": 2.0, "bonds_to_insulator_cations": 0.0, "bonds_along_the_face": 0.0, "share_with_under_four_bonds": 0.0}, "largest_force_left_ev_angstrom": 0.077, "quench_ps": 13.8, "structure_from_learned_potential": {"lattice_angstrom": [[10.88, 0.0, 0.0], [0.0, 10.88, 0.0], [0.0, 0.0, 33.091]], "sites_fractional": [["Si", 0.9996, 0.9877, 0.414], ["Si", 0.2885, 0.2685, 0.4122], ["Si", 0.9797, 0.4689, 0.4061], ["Si", 0.2536, 0.7717, 0.4136], ["Si", 0.4627, 0.9791, 0.4154], ["Si", 0.7658, 0.2646, 0.4072], ["Si", 0.4753, 0.4972, 0.4107], ["Si", 0.7903, 0.782, 0.4165], ["Si", 0.1325, 0.3653, 0.371], ["Si", 0.3781, 0.1214, 0.3691], ["Si", 0.1254, 0.8784, 0.3692], ["Si", 0.3683, 0.6359, 0.3707], ["Si", 0.621, 0.3814, 0.3712], ["Si", 0.8801, 0.1203, 0.3712], ["Si", 0.6258, 0.8769, 0.3776], ["Si", 0.8793, 0.6316, 0.3722], ["Si", 0.0017, 0.2472, 0.3292], ["Si", 0.2498, 0.0021, 0.3283], ["Si", 0.0017, 0.7512, 0.329], ["Si", 0.2494, 0.5012, 0.3298], ["Si", 0.5016, 0.2512, 0.3291], ["Si", 0.7474, 0.9977, 0.3313], ["Si", 0.5043, 0.7544, 0.3312], ["Si", 0.7504, 0.505, 0.3303], ["Si", 0.125, 0.125, 0.2877], ["Si", 0.375, 0.375, 0.2877], ["Si", 0.125, 0.625, 0.2877], ["Si", 0.375, 0.875, 0.2877], ["Si", 0.625, 0.125, 0.2877], ["Si", 0.875, 0.375, 0.2877], ["Si", 0.625, 0.625, 0.2877], ["Si", 0.875, 0.875, 0.2877], ["Si", 0.0, 0.0, 0.2466], ["Si", 0.25, 0.25, 0.2466], ["Si", 0.0, 0.5, 0.2466], ["Si", 0.25, 0.75, 0.2466], ["Si", 0.5, 0.0, 0.2466], ["Si", 0.75, 0.25, 0.2466], ["Si", 0.5, 0.5, 0.2466], ["Si", 0.75, 0.75, 0.2466], ["Si", 0.125, 0.375, 0.2055], ["Si", 0.375, 0.125, 0.2055], ["Si", 0.125, 0.875, 0.2055], ["Si", 0.375, 0.625, 0.2055], ["Si", 0.625, 0.375, 0.2055], ["Si", 0.875, 0.125, 0.2055], ["Si", 0.625, 0.875, 0.2055], ["Si", 0.875, 0.625, 0.2055], ["Si", 0.0, 0.25, 0.1644], ["Si", 0.25, 0.0, 0.1644], ["Si", 0.0, 0.75, 0.1644], ["Si", 0.25, 0.5, 0.1644], ["Si", 0.5, 0.25, 0.1644], ["Si", 0.75, 0.0, 0.1644], ["Si", 0.5, 0.75, 0.1644], ["Si", 0.75, 0.5, 0.1644], ["Si", 0.125, 0.125, 0.1233], ["Si", 0.375, 0.375, 0.1233], ["Si", 0.125, 0.625, 0.1233], ["Si", 0.375, 0.875, 0.1233], ["Si", 0.625, 0.125, 0.1233], ["Si", 0.875, 0.375, 0.1233], ["Si", 0.625, 0.625, 0.1233], ["Si", 0.875, 0.875, 0.1233], ["Si", 0.0022, 0.002, 0.0823], ["Si", 0.2478, 0.2508, 0.0804], ["Si", 0.0078, 0.495, 0.0828], ["Si", 0.2496, 0.749, 0.0826], ["Si", 0.5023, 0.0027, 0.0823], ["Si", 0.744, 0.252, 0.0807], ["Si", 0.5051, 0.4973, 0.0805], ["Si", 0.748, 0.748, 0.0828], ["Si", 0.1256, 0.3761, 0.0364], ["Si", 0.3809, 0.1292, 0.0406], ["Si", 0.1287, 0.8765, 0.0416], ["Si", 0.3783, 0.6271, 0.0423], ["Si", 0.6233, 0.3723, 0.0344], ["Si", 0.8746, 0.1274, 0.0421], ["Si", 0.6234, 0.8737, 0.0417], ["Si", 0.8798, 0.6202, 0.0454], ["Si", 0.9773, 0.2622, 0.9973], ["Si", 0.2815, 0.9789, 0.0028], ["Si", 0.9766, 0.7679, 0.0052], ["Si", 0.2704, 0.4978, 0.9982], ["Si", 0.4619, 0.2736, 0.9921], ["Si", 0.7714, 0.9779, 0.0039], ["Si", 0.4817, 0.7683, 0.0001], ["Si", 0.7853, 0.4811, 0.0013], ["O", 0.0908, 0.529, 0.7339], ["O", 0.7615, 0.7337, 0.4626], ["O", 0.2419, 0.5619, 0.6602], ["O", 0.918, 0.3863, 0.8533], ["Ta", 0.2677, 0.8785, 0.7806], ["Si", 0.9972, 0.4208, 0.8141], ["Ta", 0.5589, 0.9491, 0.8485], ["O", 0.9363, 0.5959, 0.6141], ["O", 0.5777, 0.4069, 0.7617], ["O", 0.528, 0.0774, 0.5381], ["Ta", 0.0849, 0.1493, 0.6714], ["O", 0.7464, 0.7726, 0.6094], ["Ta", 0.8677, 0.3754, 0.6594], ["Ta", 0.9643, 0.1974, 0.5717], ["Ta", 0.6895, 0.0412, 0.5554], ["O", 0.9079, 0.9463, 0.7842], ["O", 0.7969, 0.6733, 0.7764], ["Ta", 0.4763, 0.6442, 0.505], ["O", 0.9045, 0.4183, 0.7731], ["O", 0.5414, 0.2875, 0.4953], ["Ta", 0.7256, 0.8972, 0.653], ["O", 0.3271, 0.7243, 0.5163], ["O", 0.2766, 0.0361, 0.5066], ["Ta", 0.2181, 0.1866, 0.828], ["Ta", 0.2819, 0.4319, 0.5467], ["O", 0.1785, 0.7179, 0.4529], ["O", 0.23, 0.0546, 0.964], ["O", 0.7678, 0.4198, 0.4989], ["O", 0.0566, 0.6505, 0.8814], ["O", 0.9366, 0.9884, 0.9135], ["O", 0.7342, 0.2233, 0.4532], ["O", 0.7455, 0.9758, 0.8498], ["O", 0.407, 0.5307, 0.8189], ["Ta", 0.1877, 0.448, 0.6974], ["O", 0.9064, 0.7709, 0.8399], ["O", 0.8667, 0.3736, 0.4105], ["O", 0.2917, 0.2205, 0.458], ["O", 0.5423, 0.7066, 0.9606], ["O", 0.0191, 0.5761, 0.8082], ["O", 0.7224, 0.0333, 0.9611], ["O", 0.8937, 0.8871, 0.4261], ["Si", 0.0369, 0.7035, 0.8353], ["O", 0.5224, 0.0335, 0.8039], ["O", 0.0564, 0.1143, 0.5294], ["Ta", 0.4179, 0.6877, 0.8504], ["Si", 0.4867, 0.2049, 0.8981], ["O", 0.3752, 0.8695, 0.987], ["Ta", 0.7854, 0.6357, 0.6423], ["O", 0.4754, 0.2119, 0.9479], ["O", 0.3816, 0.762, 0.7965], ["O", 0.1544, 0.686, 0.5731], ["O", 0.394, 0.9532, 0.7436], ["O", 0.375, 0.3895, 0.4148], ["Si", 0.676, 0.7824, 0.4996], ["O", 0.8681, 0.3089, 0.6069], ["O", 0.7945, 0.1979, 0.8973], ["O", 0.331, 0.4512, 0.7321], ["O", 0.0104, 0.4819, 0.4545], ["O", 0.4319, 0.5182, 0.5451], ["O", 0.726, 0.8161, 0.9124], ["Ta", 0.9338, 0.4745, 0.5045], ["Si", 0.6892, 0.2861, 0.4955], ["O", 0.68, 0.9005, 0.7602], ["O", 0.9924, 0.3527, 0.5374], ["O", 0.1944, 0.2654, 0.6929], ["O", 0.8792, 0.3721, 0.9845], ["O", 0.0235, 0.1811, 0.9584], ["O", 0.7602, 0.3455, 0.7056], ["O", 0.1024, 0.874, 0.5139], ["O", 0.7213, 0.4811, 0.6361], ["O", 0.0403, 0.432, 0.66], ["O", 0.8533, 0.1712, 0.7637], ["O", 0.8645, 0.5531, 0.693], ["Ta", 0.4186, 0.4121, 0.7788], ["O", 0.4252, 0.8605, 0.8688], ["O", 0.3661, 0.3879, 0.9853], ["Ta", 0.0984, 0.0514, 0.9255], ["O", 0.493, 0.5527, 0.4571], ["O", 0.9775, 0.6336, 0.5191], ["O", 0.0876, 0.7442, 0.6545], ["O", 0.54, 0.63, 0.8844], ["O", 0.2901, 0.6665, 0.8853], ["Si", 0.1294, 0.0181, 0.5009], ["O", 0.6388, 0.6653, 0.529], ["Ta", 0.1104, 0.6009, 0.6193], ["O", 0.861, 0.0646, 0.578], ["Ta", 0.9224, 0.5942, 0.7454], ["O", 0.1414, 0.7892, 0.8152], ["O", 0.9278, 0.2158, 0.6769], ["O", 0.6541, 0.9957, 0.6083], ["O", 0.6082, 0.1715, 0.7448], ["O", 0.1802, 0.8471, 0.7327], ["O", 0.0718, 0.1314, 0.7974], ["Ta", 0.7838, 0.8302, 0.8032], ["O", 0.607, 0.9745, 0.6874], ["O", 0.4888, 0.0604, 0.4557], ["O", 0.0796, 0.1804, 0.6137], ["O", 0.2293, 0.5799, 0.9593], ["O", 0.6245, 0.7929, 0.829], ["O", 0.7124, 0.3201, 0.8171], ["Ta", 0.0539, 0.8665, 0.6927], ["O", 0.7418, 0.5176, 0.8903], ["Ta", 0.749, 0.3548, 0.8706], ["Ta", 0.5582, 0.0047, 0.7422], ["O", 0.7444, 0.2019, 0.5322], ["O", 0.1361, 0.1348, 0.8796], ["O", 0.1565, 0.876, 0.9188], ["O", 0.5785, 0.316, 0.886], ["O", 0.1898, 0.4516, 0.5933], ["O", 0.0313, 0.0485, 0.7236], ["O", 0.8756, 0.8735, 0.9936], ["O", 0.3567, 0.8757, 0.426], ["O", 0.1915, 0.5158, 0.5087], ["O", 0.5374, 0.8002, 0.4819], ["Ta", 0.4094, 0.1532, 0.4988], ["O", 0.3482, 0.2633, 0.7946], ["O", 0.075, 0.0322, 0.4543], ["O", 0.1286, 0.3497, 0.8184], ["O", 0.2688, 0.0236, 0.8126], ["O", 0.362, 0.1983, 0.8717], ["O", 0.145, 0.9894, 0.6616], ["Ta", 0.15, 0.7078, 0.512], ["O", 0.8878, 0.9245, 0.6687], ["O", 0.7472, 0.5754, 0.966], ["O", 0.7123, 0.7438, 0.6822], ["O", 0.7271, 0.903, 0.5228], ["O", 0.5705, 0.0732, 0.8924], ["O", 0.3207, 0.2694, 0.537], ["Si", 0.9664, 0.0744, 0.7684], ["Ta", 0.7727, 0.0286, 0.9056], ["Ta", 0.1555, 0.7037, 0.9235], ["O", 0.9688, 0.7502, 0.7283], ["Ta", 0.6695, 0.6605, 0.9216], ["Ta", 0.7284, 0.2913, 0.7584], ["O", 0.0269, 0.7108, 0.9633]]}, "structure_after_r2scan": {"lattice_angstrom": [[10.88, 0.0, 0.0], [0.0, 10.88, 0.0], [0.0, 0.0, 33.091]], "sites_fractional": [["Si", 0.9952, 0.9842, 0.4126], ["Si", 0.2853, 0.2655, 0.4099], ["Si", 0.9764, 0.4653, 0.4049], ["Si", 0.2522, 0.769, 0.4115], ["Si", 0.4611, 0.975, 0.4136], ["Si", 0.7625, 0.2624, 0.4057], ["Si", 0.4726, 0.4922, 0.4096], ["Si", 0.7872, 0.7789, 0.415], ["Si", 0.1298, 0.3639, 0.3703], ["Si", 0.3773, 0.1191, 0.3681], ["Si", 0.1229, 0.8769, 0.3685], ["Si", 0.3681, 0.6329, 0.3702], ["Si", 0.6185, 0.3797, 0.3706], ["Si", 0.8783, 0.1191, 0.3707], ["Si", 0.6242, 0.8743, 0.3771], ["Si", 0.8778, 0.6294, 0.3718], ["Si", 0.9998, 0.2459, 0.3287], ["Si", 0.2484, 0.0005, 0.3277], ["Si", 1.0, 0.7495, 0.3284], ["Si", 0.2485, 0.4995, 0.3294], ["Si", 0.5003, 0.2498, 0.3285], ["Si", 0.7465, 0.9961, 0.3308], ["Si", 0.5029, 0.7527, 0.3306], ["Si", 0.7491, 0.5031, 0.3298], ["Si", 0.125, 0.125, 0.2877], ["Si", 0.375, 0.375, 0.2877], ["Si", 0.125, 0.625, 0.2877], ["Si", 0.375, 0.875, 0.2877], ["Si", 0.625, 0.125, 0.2877], ["Si", 0.875, 0.375, 0.2877], ["Si", 0.625, 0.625, 0.2877], ["Si", 0.875, 0.875, 0.2877], ["Si", 0.0, 0.0, 0.2466], ["Si", 0.25, 0.25, 0.2466], ["Si", 0.0, 0.5, 0.2466], ["Si", 0.25, 0.75, 0.2466], ["Si", 0.5, 0.0, 0.2466], ["Si", 0.75, 0.25, 0.2466], ["Si", 0.5, 0.5, 0.2466], ["Si", 0.75, 0.75, 0.2466], ["Si", 0.125, 0.375, 0.2055], ["Si", 0.375, 0.125, 0.2055], ["Si", 0.125, 0.875, 0.2055], ["Si", 0.375, 0.625, 0.2055], ["Si", 0.625, 0.375, 0.2055], ["Si", 0.875, 0.125, 0.2055], ["Si", 0.625, 0.875, 0.2055], ["Si", 0.875, 0.625, 0.2055], ["Si", 0.0, 0.25, 0.1644], ["Si", 0.25, 0.0, 0.1644], ["Si", 0.0, 0.75, 0.1644], ["Si", 0.25, 0.5, 0.1644], ["Si", 0.5, 0.25, 0.1644], ["Si", 0.75, 0.0, 0.1644], ["Si", 0.5, 0.75, 0.1644], ["Si", 0.75, 0.5, 0.1644], ["Si", 0.125, 0.125, 0.1233], ["Si", 0.375, 0.375, 0.1233], ["Si", 0.125, 0.625, 0.1233], ["Si", 0.375, 0.875, 0.1233], ["Si", 0.625, 0.125, 0.1233], ["Si", 0.875, 0.375, 0.1233], ["Si", 0.625, 0.625, 0.1233], ["Si", 0.875, 0.875, 0.1233], ["Si", 0.002, 0.0018, 0.0819], ["Si", 0.2475, 0.2508, 0.0804], ["Si", 0.0067, 0.4954, 0.0828], ["Si", 0.2487, 0.7496, 0.0824], ["Si", 0.5016, 0.0029, 0.0821], ["Si", 0.7436, 0.252, 0.0805], ["Si", 0.5045, 0.4971, 0.0805], ["Si", 0.7475, 0.7479, 0.0829], ["Si", 0.1237, 0.3753, 0.0364], ["Si", 0.3789, 0.1289, 0.0401], ["Si", 0.1265, 0.8752, 0.0403], ["Si", 0.3763, 0.6258, 0.0423], ["Si", 0.6212, 0.3717, 0.0338], ["Si", 0.8733, 0.1269, 0.0416], ["Si", 0.6214, 0.872, 0.0414], ["Si", 0.8773, 0.6189, 0.0453], ["Si", 0.975, 0.2633, 0.9974], ["Si", 0.2805, 0.9782, 0.0022], ["Si", 0.9722, 0.7659, 0.0049], ["Si", 0.2685, 0.4959, 0.9989], ["Si", 0.4597, 0.2737, 0.9921], ["Si", 0.7694, 0.9765, 0.0042], ["Si", 0.4783, 0.7668, 0.0004], ["Si", 0.7832, 0.4806, 0.0011], ["O", 0.0873, 0.5232, 0.7317], ["O", 0.7569, 0.7291, 0.4612], ["O", 0.241, 0.5535, 0.6582], ["O", 0.9144, 0.3884, 0.853], ["Ta", 0.2694, 0.8738, 0.7796], ["Si", 0.9944, 0.4185, 0.8137], ["Ta", 0.5594, 0.9447, 0.8485], ["O", 0.9328, 0.5939, 0.613], ["O", 0.5753, 0.4019, 0.7617], ["O", 0.5209, 0.0733, 0.5369], ["Ta", 0.0808, 0.1444, 0.6693], ["O", 0.7394, 0.7682, 0.6079], ["Ta", 0.865, 0.3726, 0.658], ["Ta", 0.957, 0.1917, 0.5694], ["Ta", 0.6811, 0.0372, 0.5537], ["O", 0.9094, 0.9449, 0.7832], ["O", 0.7967, 0.6714, 0.7752], ["Ta", 0.4735, 0.6381, 0.5041], ["O", 0.9018, 0.4161, 0.7725], ["O", 0.5354, 0.2823, 0.4932], ["Ta", 0.7236, 0.8945, 0.6514], ["O", 0.3235, 0.719, 0.5151], ["O", 0.2711, 0.0309, 0.5052], ["Ta", 0.2169, 0.1812, 0.8278], ["Ta", 0.2802, 0.4265, 0.5457], ["O", 0.1766, 0.7134, 0.4512], ["O", 0.2315, 0.0534, 0.9624], ["O", 0.7606, 0.415, 0.4963], ["O", 0.0557, 0.6458, 0.8806], ["O", 0.9345, 0.987, 0.9142], ["O", 0.7284, 0.2165, 0.4513], ["O", 0.7471, 0.9725, 0.8497], ["O", 0.3988, 0.5254, 0.8181], ["Ta", 0.1872, 0.4422, 0.6961], ["O", 0.9083, 0.7677, 0.8383], ["O", 0.8621, 0.3721, 0.4116], ["O", 0.2879, 0.2138, 0.4557], ["O", 0.5342, 0.7024, 0.9599], ["O", 0.0202, 0.5725, 0.8069], ["O", 0.7188, 0.0306, 0.961], ["O", 0.8893, 0.8846, 0.4256], ["Si", 0.0383, 0.6986, 0.8348], ["O", 0.5257, 0.0281, 0.8033], ["O", 0.05, 0.1055, 0.5285], ["Ta", 0.4098, 0.682, 0.8502], ["Si", 0.4843, 0.2004, 0.8979], ["O", 0.3745, 0.8695, 0.9861], ["Ta", 0.7816, 0.6322, 0.6408], ["O", 0.4743, 0.2114, 0.9474], ["O", 0.3806, 0.7546, 0.7948], ["O", 0.1526, 0.6791, 0.572], ["O", 0.3961, 0.9485, 0.7432], ["O", 0.3697, 0.3875, 0.4154], ["Si", 0.6708, 0.7783, 0.498], ["O", 0.8638, 0.306, 0.6056], ["O", 0.7926, 0.1961, 0.8974], ["O", 0.3284, 0.4463, 0.7312], ["O", 0.011, 0.4785, 0.4534], ["O", 0.4292, 0.5136, 0.5449], ["O", 0.7159, 0.816, 0.9114], ["Ta", 0.9273, 0.4692, 0.5021], ["Si", 0.6834, 0.2811, 0.4933], ["O", 0.6834, 0.8975, 0.7582], ["O", 0.9858, 0.3458, 0.5345], ["O", 0.1916, 0.2604, 0.6899], ["O", 0.8766, 0.3721, 0.983], ["O", 0.0233, 0.1823, 0.958], ["O", 0.7596, 0.3457, 0.705], ["O", 0.0988, 0.8668, 0.5128], ["O", 0.7169, 0.4786, 0.6348], ["O", 0.0363, 0.4288, 0.6585], ["O", 0.8548, 0.1702, 0.7623], ["O", 0.862, 0.5532, 0.6916], ["Ta", 0.4155, 0.4077, 0.7782], ["O", 0.4227, 0.8556, 0.8662], ["O", 0.3639, 0.3878, 0.9837], ["Ta", 0.0968, 0.0519, 0.9258], ["O", 0.4928, 0.5483, 0.4561], ["O", 0.9758, 0.6261, 0.5177], ["O", 0.089, 0.7371, 0.6542], ["O", 0.537, 0.6288, 0.8823], ["O", 0.286, 0.6628, 0.8861], ["Si", 0.1244, 0.0108, 0.4996], ["O", 0.6361, 0.6616, 0.5277], ["Ta", 0.1085, 0.5939, 0.6176], ["O", 0.8536, 0.0611, 0.5776], ["Ta", 0.9211, 0.5918, 0.7443], ["O", 0.1432, 0.7835, 0.8146], ["O", 0.9238, 0.2125, 0.6751], ["O", 0.6473, 0.9908, 0.6067], ["O", 0.611, 0.168, 0.744], ["O", 0.181, 0.846, 0.7314], ["O", 0.0754, 0.1277, 0.7941], ["Ta", 0.7855, 0.8288, 0.8025], ["O", 0.6071, 0.9743, 0.6862], ["O", 0.4868, 0.0551, 0.4544], ["O", 0.0721, 0.1745, 0.6117], ["O", 0.2241, 0.5788, 0.9602], ["O", 0.6274, 0.7925, 0.8272], ["O", 0.7135, 0.3149, 0.8164], ["Ta", 0.055, 0.8619, 0.691], ["O", 0.7331, 0.512, 0.8908], ["Ta", 0.746, 0.3515, 0.8707], ["Ta", 0.5605, 0.0014, 0.7414], ["O", 0.7389, 0.1966, 0.5303], ["O", 0.1318, 0.1297, 0.8782], ["O", 0.1504, 0.8723, 0.9204], ["O", 0.5749, 0.3104, 0.8838], ["O", 0.1834, 0.4445, 0.5918], ["O", 0.0261, 0.0445, 0.7211], ["O", 0.8724, 0.872, 0.9926], ["O", 0.3535, 0.8737, 0.4247], ["O", 0.1918, 0.5098, 0.5072], ["O", 0.5319, 0.795, 0.4807], ["Ta", 0.4031, 0.1479, 0.4963], ["O", 0.3457, 0.2588, 0.7939], ["O", 0.0702, 0.0273, 0.4534], ["O", 0.1242, 0.3443, 0.818], ["O", 0.2686, 0.0182, 0.8122], ["O", 0.3596, 0.1924, 0.8712], ["O", 0.1425, 0.9848, 0.6595], ["Ta", 0.1479, 0.7011, 0.5095], ["O", 0.8883, 0.9159, 0.6662], ["O", 0.7442, 0.5757, 0.9654], ["O", 0.7081, 0.743, 0.6806], ["O", 0.7206, 0.9002, 0.5209], ["O", 0.5687, 0.0692, 0.8922], ["O", 0.3168, 0.265, 0.5349], ["Si", 0.9665, 0.0721, 0.7665], ["Ta", 0.7713, 0.0264, 0.906], ["Ta", 0.1479, 0.7004, 0.9246], ["O", 0.9702, 0.7475, 0.7281], ["Ta", 0.6623, 0.6593, 0.9219], ["Ta", 0.7291, 0.2902, 0.7582], ["O", 0.0156, 0.7044, 0.9624]]}, "definitions": "The barrier for holes is the channel's valence edge less the insulator's, and that for electrons is the insulator's conduction edge less the channel's. By our own rule, the glass's valence edge passes over one filled level for every 20 anions, which in oxides usually puts it 0.2 to 0.7 eV under the highest, and with nitrogen can put it further. Its conduction edge passes over up to as many empty levels that are spread over fewer than ten atoms.", "run_times": ["r²SCAN and HSE06 on the channel's crystal in our DFT code (8 atoms): 26 s on 16 vCPUs (Intel Xeon).", "melt, quench and vibrations of the glass with PET-MAD, 6 runs (102 atoms): 1,055 to 2,287 s each on 4 vCPUs (AMD EPYC, Intel Xeon).", "r²SCAN relaxation of the glass in our DFT code, 6 runs (102 atoms): 179 to 364 s each on 16 vCPUs (AMD EPYC, Intel Xeon).", "levels of the glass in our DFT code, once with HSE06 and twice with dielectric-dependent PBE0, 6 runs (102 atoms): 189 to 661 s each on 16 vCPUs (AMD EPYC, Intel Xeon).", "melt and quench of the insulator on the channel with PET-MAD, 10 runs (223 atoms): 658 to 1,407 s each on 16 vCPUs (AMD EPYC, Intel Xeon).", "r²SCAN relaxation of the stack in our DFT code, 10 runs (223 atoms): 102 to 227 s each on 16 vCPUs (AMD EPYC)."]}